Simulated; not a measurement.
{"material": "amorphous SiO₂/largely crystalline HfO₂ with an oxide layer of 75% Lu and 25% Nb", "family": "dipole layers between amorphous silica and largely crystalline hafnia", "design": {"dopant": "Lu", "codopant": "Nb", "share": 25}, "added_cations_1e14_per_cm2": {"Lu": 5.44, "Nb": 1.81}, "method": "Learned potentials made this structure. NEP89 quenched the two films, and PET-MAD relaxed them, and then, with every mass set to 25 u, melted the middle of the stack at 5000 K, held it at 3200 K for 4.5 ps, cooled it to 1400 K in 9 ps and then to 100 K, and relaxed it. r²SCAN at 500 eV (PAW, Γ point, dipole correction) then relaxed it for up to 12 steps, towards 0.12 eV/Å. Atoms tagged 0 stayed where the potentials put them, and those tagged 2 moved as one body. The undoped stacks' and crystalline oxides' values were calculated beforehand in the DFT code, with the same PAW files. A threshold shift is the vacuum step of a blank, which is the same stack with a layer of HfO₂, less this stack's.", "check_against_measurements": "This method missed its check: for six elements, differences between mean shifts were 0.32 V off, where 0.25 was allowed and predicting no change gives 0.44. That supports a large change's direction, and not its size. The other quantities are unchecked. No measured shift was compared for Lu. No measured shift was compared for Nb.", "limits": "There is no silicon channel, gate metal or fixed charge, and the layer was put at the interface by hand. The potentials have no explicit long-range electrostatics. PET-MAD's energies favour large dipoles more than r²SCAN's do, so it probably exaggerates differences between layers. The slab's free faces can set its gap. The melt's height is fixed by an assumed volume for each oxide, which the added thickness mostly repeats.", "note": "This is one small glass. Its step scatters from glass to glass by 0.6 to 1.2 V, depending on the layer, so only the mean of many is a prediction. A state's shares are as the DFT code divides it among the atoms, and another division would give other shares.", "zero_of_the_shifts": "The blank only adds HfO₂ to HfO₂, which should shift nothing, yet its vacuum step lies 0.26 ± 0.05 V from that of the stack with no layer, for an unknown cause. So the zero of these shifts is unsure by about that much, and those from the blank were mostly more negative than the measured ones. This layer's mean shift is negative from the blank and positive from the stack with no layer, so the calculation doesn't show which way it moves a threshold.", "threshold_shift_of_all_cells_V": {"mean": -0.088, "standard_error": 0.078, "cells": 126, "mean_from_the_stack_with_no_layer": 0.186}, "r2SCAN": {"vacuum_step_hafnia_less_silica_eV": -1.43, "slab_gap_eV": 3.392, "highest_filled_state_shares": {"O": 0.93, "Si": 0.02, "Hf": 0.01, "Lu": 0.04, "Nb": 0.0}, "lowest_empty_state_shares": {"O": 0.35, "Si": 0.01, "Hf": 0.04, "Lu": 0.01, "Nb": 0.6}, "threshold_shift_V": 0.091, "largest_force_left_eV_per_angstrom": 0.103, "dopants": {"Lu": {"effective_coordination_number": 5.48, "oxygen_bond_angstrom": 2.238, "share_of_its_oxygens_on_Si": 0.67, "share_of_its_oxygens_on_Hf": 0.42}, "Nb": {"effective_coordination_number": 4.18, "oxygen_bond_angstrom": 1.899, "share_of_its_oxygens_on_Si": 0.3, "share_of_its_oxygens_on_Hf": 0.5}}, "Si_O_Si_bridges": 39, "oxygens_on_one_Si": 19, "O_O_bonds": 0}, "structure_from_the_learned_potentials": {"cell_angstrom": [10.5, 10.5, 30.0], "elements": "O Si O O O O Si O O O Si O O O Si O O Si O Si O Si O O O Si O Si Si O Si Si O O O O Si O O O O O Si O O O O O Si Si Si Si O O O O O O O O Si O O Si Si Si O O Si O Si O Hf O O O Hf Hf Hf O O O Hf Hf O O O Hf Hf O O Hf O O O O Hf O O Hf Hf Hf O O O O O O Hf O Hf O O O O O Hf O Hf Hf O Hf O Hf O O O O O O Hf O Hf O O O O O Hf Hf O O O O O O Lu O Lu Lu Lu Lu O O Nb O O O O O O O Lu Nb O O", "tags": "1010111101100101101110101000101111011100001000010010101001000001011011002222222111221221121211111221122211222111212121212121212122112212121112111111111111111111111111", "positions_angstrom": [[8.539, 2.547, 17.471], [9.276, 6.598, 9.201], [2.049, 10.284, 11.425], [2.996, 5.014, 5.484], [6.826, 1.886, 15.868], [9.739, 9.258, 10.961], [0.083, 3.565, 13.449], [10.287, 0.128, 13.186], [1.563, 6.036, 7.215], [9.081, 6.592, 10.824], [9.885, 0.233, 11.601], [9.256, 2.443, 7.768], [2.486, 1.594, 9.208], [9.093, 0.712, 15.725], [8.118, 1.306, 7.657], [8.871, 3.118, 10.365], [3.906, 5.9, 12.399], [5.619, 5.34, 8.755], [4.245, 1.044, 11.204], [3.05, 0.447, 10.299], [0.941, 2.48, 14.3], [3.418, 9.474, 7.738], [4.427, 3.469, 12.205], [8.483, 7.932, 8.682], [6.464, 2.462, 11.26], [4.455, 5.193, 6.187], [5.246, 6.572, 5.824], [1.819, 4.564, 6.551], [7.733, 8.306, 14.33], [4.248, 5.209, 7.844], [5.137, 2.031, 12.11], [0.011, 2.935, 10.472], [0.48, 5.082, 13.995], [0.554, 3.617, 11.832], [0.328, 7.123, 9.147], [8.637, 7.951, 12.989], [6.73, 5.62, 14.114], [3.298, 8.369, 13.077], [0.644, 3.569, 9.055], [4.739, 2.2, 7.901], [10.146, 8.079, 6.773], [4.772, 8.794, 7.162], [9.673, 7.818, 11.754], [6.522, 4.073, 8.236], [7.016, 1.912, 6.623], [3.622, 9.763, 9.34], [6.17, 6.789, 8.282], [8.323, 0.834, 11.604], [5.922, 2.996, 7.145], [5.887, 7.631, 6.909], [7.748, 1.953, 10.496], [8.675, 8.676, 7.257], [5.621, 1.398, 13.517], [8.685, 10.321, 7.306], [0.128, 1.303, 10.62], [0.257, 4.085, 6.448], [2.465, 3.141, 7.072], [9.05, 3.054, 13.55], [2.119, 8.528, 7.591], [7.323, 1.287, 9.072], [10.026, 3.853, 7.901], [3.101, 0.407, 7.005], [5.366, 3.873, 5.885], [5.045, 4.95, 11.877], [0.922, 7.451, 7.654], [7.993, 0.99, 16.961], [6.536, 5.157, 12.583], [9.201, 5.213, 8.302], [4.399, 5.373, 15.863], [5.364, 5.212, 10.307], [3.167, 1.871, 7.753], [7.318, 8.254, 6.419], [9.682, 2.513, 22.987], [8.327, 9.516, 24.447], [3.076, 6.012, 24.457], [8.326, 6.012, 24.449], [9.694, 6.011, 22.98], [7.025, 4.26, 24.086], [9.694, 9.514, 22.978], [1.547, 3.528, 19.086], [6.034, 0.768, 19.243], [4.061, 2.691, 20.876], [1.78, 7.762, 24.087], [7.031, 7.763, 24.078], [1.434, 8.285, 19.176], [8.268, 0.776, 22.497], [5.877, 2.514, 24.515], [0.615, 0.83, 15.371], [7.988, 7.766, 20.369], [3.018, 4.255, 22.506], [3.452, 6.576, 15.442], [1.772, 0.764, 24.094], [9.508, 4.532, 18.808], [4.184, 9.28, 20.432], [6.896, 5.966, 20.515], [2.231, 10.438, 14.556], [5.385, 9.377, 18.685], [0.624, 2.513, 24.516], [5.547, 4.26, 22.702], [5.368, 2.595, 19.433], [2.814, 4.356, 20.492], [4.442, 6.013, 22.984], [0.298, 4.26, 22.704], [5.886, 6.018, 24.507], [6.942, 2.57, 20.723], [9.326, 7.8, 18.84], [3.031, 7.765, 22.503], [5.546, 0.767, 22.702], [4.43, 2.514, 22.993], [9.449, 2.543, 20.651], [10.228, 2.416, 18.788], [3.889, 7.329, 18.577], [5.888, 9.511, 24.508], [3.969, 4.264, 18.811], [5.557, 7.764, 22.69], [8.822, 0.504, 18.527], [7.025, 0.765, 24.086], [0.794, 6.435, 17.177], [4.442, 9.514, 22.986], [0.023, 9.695, 18.837], [3.068, 2.516, 24.475], [2.961, 7.727, 20.332], [8.269, 4.254, 22.498], [8.115, 4.309, 20.373], [0.635, 6.016, 24.511], [8.698, 8.054, 15.566], [3.076, 9.516, 24.458], [4.258, 9.489, 16.969], [0.298, 0.767, 22.703], [3.017, 0.776, 22.508], [5.441, 6.006, 19.031], [5.493, 5.59, 17.033], [1.773, 4.26, 24.093], [8.318, 2.514, 24.466], [9.417, 9.594, 20.78], [0.309, 7.763, 22.694], [5.495, 4.727, 14.817], [8.282, 7.765, 22.493], [7.815, 0.629, 20.454], [0.1, 6.256, 19.05], [6.862, 9.408, 20.589], [0.634, 9.51, 24.51], [9.403, 6.046, 20.869], [1.625, 5.974, 20.364], [6.515, 7.705, 18.745], [6.5, 7.211, 14.283], [10.124, 6.59, 15.4], [4.181, 5.961, 20.807], [5.443, 0.11, 15.488], [7.131, 3.954, 16.551], [2.28, 6.36, 13.511], [2.368, 8.183, 16.747], [3.353, 4.115, 16.148], [1.134, 2.171, 16.942], [1.819, 9.282, 13.095], [6.845, 10.276, 17.097], [7.028, 9.765, 14.28], [0.805, 9.834, 16.943], [1.24, 7.917, 14.791], [4.056, 1.865, 17.788], [8.014, 5.215, 15.058], [0.818, 0.876, 19.371], [7.904, 1.325, 13.838], [2.719, 3.053, 17.54], [6.62, 4.136, 18.748], [0.713, 7.655, 12.306]]}, "structure_after_r2SCAN": {"cell_angstrom": [10.5, 10.5, 30.0], "elements": "O Si O O O O Si O O O Si O O O Si O O Si O Si O Si O O O Si O Si Si O Si Si O O O O Si O O O O O Si O O O O O Si Si Si Si O O O O O O O O Si O O Si Si Si O O Si O Si O Hf O O O Hf Hf Hf O O O Hf Hf O O O Hf Hf O O Hf O O O O Hf O O Hf Hf Hf O O O O O O Hf O Hf O O O O O Hf O Hf Hf O Hf O Hf O O O O O O Hf O Hf O O O O O Hf Hf O O O O O O Lu O Lu Lu Lu Lu O O Nb O O O O O O O Lu Nb O O", "tags": "1010111101100101101110101000101111011100001000010010101001000001011011002222222111221221121211111221122211222111212121212121212122112212121112111111111111111111111111", "positions_angstrom": [[8.363, 2.791, 17.288], [9.276, 6.598, 9.201], [1.977, 10.357, 11.369], [2.996, 5.014, 5.484], [6.648, 2.116, 15.726], [9.638, 9.333, 10.956], [0.038, 3.706, 13.362], [10.267, 0.214, 13.155], [1.563, 6.036, 7.215], [9.055, 6.639, 10.823], [9.824, 0.307, 11.586], [9.256, 2.443, 7.768], [2.486, 1.594, 9.208], [8.924, 0.943, 15.57], [8.118, 1.306, 7.657], [8.825, 3.183, 10.329], [3.855, 6.001, 12.355], [5.619, 5.34, 8.755], [4.229, 1.061, 11.152], [3.026, 0.449, 10.274], [0.951, 2.635, 14.156], [3.418, 9.474, 7.738], [4.319, 3.549, 12.105], [8.483, 7.932, 8.682], [6.415, 2.54, 11.218], [4.455, 5.193, 6.187], [5.246, 6.572, 5.824], [1.819, 4.564, 6.551], [7.636, 8.474, 14.237], [4.248, 5.209, 7.844], [5.046, 2.125, 12.012], [-0.035, 2.992, 10.454], [0.384, 5.229, 13.897], [0.51, 3.752, 11.759], [0.328, 7.123, 9.147], [8.74, 7.978, 13.06], [6.64, 5.806, 13.948], [3.283, 8.521, 13.037], [0.644, 3.569, 9.055], [4.739, 2.2, 7.901], [10.146, 8.079, 6.773], [4.772, 8.794, 7.162], [9.668, 7.88, 11.716], [6.522, 4.073, 8.236], [7.016, 1.912, 6.623], [3.622, 9.763, 9.34], [6.17, 6.789, 8.282], [8.275, 0.925, 11.596], [5.922, 2.996, 7.145], [5.887, 7.631, 6.909], [7.708, 2.018, 10.469], [8.675, 8.676, 7.257], [5.487, 1.54, 13.44], [8.685, 10.321, 7.306], [0.076, 1.37, 10.618], [0.257, 4.085, 6.448], [2.465, 3.141, 7.072], [9.014, 3.179, 13.473], [2.119, 8.528, 7.591], [7.323, 1.287, 9.072], [10.026, 3.853, 7.901], [3.101, 0.407, 7.005], [5.366, 3.873, 5.885], [4.963, 5.023, 11.827], [0.922, 7.451, 7.654], [7.798, 1.226, 16.783], [6.484, 5.234, 12.457], [9.201, 5.213, 8.302], [4.262, 5.609, 15.661], [5.273, 5.246, 10.269], [3.167, 1.871, 7.753], [7.318, 8.254, 6.419], [9.423, 2.824, 22.74], [8.068, 9.827, 24.2], [2.817, 6.323, 24.21], [8.068, 6.323, 24.202], [9.436, 6.322, 22.733], [6.766, 4.571, 23.839], [9.435, 9.824, 22.731], [1.323, 3.817, 18.845], [5.832, 1.082, 18.987], [3.828, 2.999, 20.64], [1.521, 8.073, 23.84], [6.773, 8.074, 23.831], [1.189, 8.564, 18.985], [8.009, 1.087, 22.25], [5.618, 2.825, 24.268], [0.466, 0.995, 15.193], [7.744, 8.062, 20.128], [2.759, 4.566, 22.259], [3.315, 6.821, 15.268], [1.513, 1.075, 23.847], [9.259, 4.839, 18.558], [3.941, 9.57, 20.192], [6.657, 6.256, 20.288], [2.184, 10.605, 14.514], [5.178, 9.685, 18.489], [0.365, 2.824, 24.269], [5.288, 4.571, 22.455], [5.136, 2.89, 19.207], [2.583, 4.652, 20.242], [4.183, 6.324, 22.737], [0.04, 4.571, 22.457], [5.628, 6.329, 24.26], [6.694, 2.867, 20.505], [9.094, 8.089, 18.618], [2.772, 8.076, 22.256], [5.287, 1.078, 22.455], [4.171, 2.825, 22.746], [9.216, 2.855, 20.42], [10.046, 2.698, 18.57], [3.625, 7.576, 18.341], [5.629, 9.822, 24.261], [3.74, 4.546, 18.559], [5.298, 8.075, 22.443], [8.584, 0.741, 18.316], [6.766, 1.076, 23.838], [0.602, 6.681, 16.974], [4.183, 9.825, 22.739], [-0.218, 9.961, 18.623], [2.809, 2.826, 24.228], [2.727, 8.005, 20.098], [8.01, 4.564, 22.251], [7.882, 4.602, 20.129], [0.376, 6.327, 24.264], [8.464, 8.219, 15.568], [2.817, 9.826, 24.211], [4.058, 9.737, 16.78], [0.039, 1.078, 22.456], [2.758, 1.087, 22.26], [5.21, 6.297, 18.807], [5.335, 5.867, 16.83], [1.515, 4.571, 23.846], [8.06, 2.825, 24.219], [9.167, 9.884, 20.555], [0.05, 8.074, 22.447], [5.382, 4.951, 14.648], [8.023, 8.076, 22.246], [7.58, 0.937, 20.22], [-0.131, 6.55, 18.833], [6.619, 9.717, 20.344], [0.375, 9.821, 24.262], [9.16, 6.35, 20.63], [1.393, 6.262, 20.136], [6.268, 7.998, 18.536], [6.4, 7.399, 14.044], [9.937, 6.807, 15.184], [3.948, 6.253, 20.57], [5.274, 0.258, 15.286], [6.995, 4.201, 16.4], [2.168, 6.485, 13.36], [2.2, 8.423, 16.57], [3.211, 4.353, 15.898], [0.91, 2.419, 16.752], [1.792, 9.412, 13.079], [6.656, 10.489, 16.898], [6.962, 9.932, 14.089], [0.625, 10.064, 16.757], [1.088, 8.124, 14.614], [3.792, 2.112, 17.598], [7.919, 5.425, 14.895], [0.57, 1.141, 19.181], [7.741, 1.537, 13.738], [2.502, 3.326, 17.293], [6.402, 4.418, 18.542], [0.732, 7.738, 12.148]]}, "run_times": ["melt and quench of 2 cells with the learned potential PET-MAD, 64 runs (166 atoms): 3,004 to 6,030 s each on 4 vCPUs (AMD EPYC).", "r²SCAN relaxation, 127 runs (166 atoms): 113 to 1,209 s each on 16 vCPUs (AMD EPYC, Intel Xeon).", "HSE06 single point, 4 runs (166 atoms): 428 to 587 s each on 16 vCPUs (AMD EPYC)."]}